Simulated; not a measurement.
{"formula": "ErMn2", "space_group": "P6_3/mmc", "property": "surface energy and work function", "of": {"face": "(1 0 -1 1)", "terminations": ["half a plane of Mn, with Mn at 0.42 Å and ErMn at 0.76 Å beneath it as cut", "half a plane of Mn, with Er at 0.10 Å beneath it as cut"]}, "method": {"name": "r²SCAN on a slab", "program": "our DFT code", "known_error": "In our r²SCAN tests on four faces of Fe and Ni, work functions were 0.25 to 1.0 eV too low, and Fe's mean surface energy matched measurement; other magnets' are untested."}, "notes": ["The slab was started in the crystal's magnetic order, and no other was tried at the face.", "The surface stress is rough: in our test on one face of a metal, it went from 0.8 to 1.9 N/m with the mesh and the thickness.", "The moments are sizes, for each element's outermost atoms, however deep those lie. Each is within a sphere whose radius is about 0.4 of its atom's shortest bond, so a change in that bond at the face changes the value by that alone.", "The cut leaves half of one plane on each side, and a face that ends in a whole plane can have very different values.", "The slab's two sides differ, so its energy and stress are their means, and any pair of numbers is in the order of the terminations.", "The slab is bare and stoichiometric. A learned potential (PET-OMat) chose its cut and starting positions, from which r²SCAN relaxed it, with its middle held. A reconstruction may have been missed, and no other thickness was tried.", "The remaining notes are on the crystal's structure and ground state.", "A real form can lie above another if it is made at high pressure or temperature. DFT can also misrank two forms, as r²SCAN puts rutile above anatase, and hcp Co above bcc.", "Er is calculated as trivalent, with its 4f electrons held in the core, so their moment and levels are left out. Its PAW file is pslibrary's, regenerated with an added f projector that was set by agreement with VASP.", "r²SCAN can give a metal moments that are too large, or that the real one lacks, and can choose the wrong order.", "r²SCAN's large moments on Mn made several metals' volumes over 5% too large in our tests."], "caution": "The crystal's structure or ground state is in some doubt; see the notes after the results.", "structure": {"cell": {"a": 5.479, "c": 8.979}, "sites": [["Er", "4f", "1/3", "2/3", 0.0622], ["Mn", "2a", 0, 0, 0], ["Mn", "6h", 0.8322, 0.6644, 0.25]], "relaxed_in": "r²SCAN", "starting_structure": "a measured one from the Crystallography Open Database", "slab": {"atoms": 72, "thickness_A": 12.6, "surface_cell": {"a": 10.53, "b": 10.93, "gamma": 74.7}}}, "values": {"mean_surface_energy_J_per_m2": 1.57, "work_function_eV": [3.43, 2.88], "mean_tensile_surface_stress_averaged_over_directions_N_per_m": 0.9, "outer_atoms_move_out_from_slab_middle_A": [{"Mn": -0.15}, {"Mn": -0.25}], "moment_within_spheres_of_topmost_atoms_μB": [{"Mn": 4.11}, {"Mn": 4.03}], "their_moment_within_spheres_in_the_crystal_μB": [{"Mn": 3.83}, {"Mn": 3.83}]}, "ground_state": {"method": "r²SCAN", "program": "our DFT code", "energy_above_hull_meV_per_atom": 11, "magnetic_order_without_4f_moments": "antiferromagnetic"}, "notes_on_the_results": {"notes": ["The cut breaks 32.4 Er–Mn (3.15 to 3.31 Å), 14.4 Mn–Mn (2.67 to 2.81 Å) and 9.0 Er–Er (3.35 to 3.37 Å) bonds per nm², for the two new faces together.", "Another cut of this face gives 1.59 J/m², as the mean of its two sides.", "The remaining notes are on the crystal's structure and ground state.", "Its volume ends 12% larger than in the measured structure from which it began, which is beyond the usual error.", "The crystal lies 11 meV per atom above another structure of this formula, one from the Materials Project in space group Fd-3m.", "A non-collinear magnetic order, of which none was calculated, is likely to be lower.", "In its magnetic order, a distortion strains the crystal by up to 0.5% and shifts atoms by up to 0.10 Å, which is averaged out in the structure that is given."]}, "run_times": {"this_property": ["The learned potential PET-OMat, first guess at the structure, which DFT may not use (24 atoms): 9 s on 4 vCPUs (Intel Xeon).", "The learned potential PET-OMat, screening and relaxations of candidate slabs, 3 runs (at most 96 atoms): from 61 s (1 face) to 2.3 min (8 faces) on 16 vCPUs (Intel Xeon), summing to 5.0 min.", "Our DFT code, r²SCAN relaxation in a fixed cell, 3 runs (spin-polarised, cell with vacuum, 7 steps): from 5.1 min (48 atoms, 35 k-points) to 10 min (48 atoms, 28 k-points) on 16 vCPUs (AMD EPYC), summing to 23 min.", "Our DFT code, r²SCAN relaxation in a fixed cell (72 atoms, 16 k-points, spin-polarised, cell with vacuum, 7 steps): 27 min on 32 vCPUs (Intel Xeon).", "Our DFT code, r²SCAN single point, 7 runs (spin-polarised): from 94 s (24 atoms, 480 k-points) to 30 min (48 atoms, 60 k-points, cell with vacuum) on 16 vCPUs, summing to 93 min.", "Together these used 47 vCPU-hours.", "These runs were for 4 cuts of its faces together."]}}